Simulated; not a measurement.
{"formula": "Ba2ZnTcO6", "space_group": "Fm-3m", "property": "plasma frequency and Fermi velocity", "method": {"name": "r²SCAN", "program": "The DFT code and BoltzTraP2 26.3.1", "known_error": "In our tests on 28 metals, its plasma frequencies missed the measured ones by 13% in the median and were mostly too high, most of all in the magnets Fe and FeSn, at 1.7 and 2.6 times the measured."}, "notes": ["BoltzTraP2 interpolated the bands from 2456 irreducible k-points. The sums over the Fermi surface are at 300 K, without spin–orbit coupling. The plasma frequency is Drude's, unscreened. All electrons are taken to have one mean free path λ, which isn't calculated. Correlations that make electrons heavier are left out.", "These are the figures of the magnetic order that is given, and can change much with that order.", "The remaining notes are on the crystal's structure and ground state.", "Without a U, r²SCAN can turn an insulating oxide or halide with moments into a metal.", "r²SCAN can give a metal moments that are too large, or that the real one lacks, and can choose the wrong order."], "caution": "The crystal's structure or ground state is in some doubt; see the notes after the results.", "values": {"plasma_frequency_eV": 1.15, "rms_fermi_velocity_1e5_m_per_s": 1.37, "resistivity_times_mean_free_path_1e-16_ohm_m2": 59.0, "spin_polarisation_of_current_percent": 100}, "structure": {"cell": {"a": 8.08}, "sites": [["Ba", "8c", 0.25, 0.25, 0.25], ["Zn", "4a", 0, 0, 0], ["Tc", "4b", 0.5, 0.5, 0.5], ["O", "24e", 0.2621, 0, 0]], "relaxed_in": "r²SCAN", "starting_structure": "a calculated one from the Open Quantum Materials Database"}, "ground_state": {"method": "r²SCAN", "program": "dft", "energy_above_hull_meV_per_atom": 0, "magnetic_order": "ferromagnetic"}, "notes_on_the_results": {"notes": ["The mean plasma frequency is 1.15 eV for the majority spin and 0.00 eV for the minority spin, which add in squares. In these sums the two spins have 0.36 and 0.00 states per eV and atom. With one relaxation time, the current's spin polarisation is 100%, in favour of the majority spin.", "The remaining notes are on the crystal's structure and ground state.", "The Tc ions lie on a symmetry axis and, by a rough count from the net moment, may have their d level partly filled. Uniform strains that split it led to no clearly lower state, but no run started from a Jahn–Teller distortion that alternates from ion to ion. So r²SCAN could have missed a gap that needs such a distortion, or an order of the orbitals or charges."]}, "run_times": {"this_property": ["r²SCAN single point with band energies, 13 runs (10 atoms, 1,024 k-points, spin-polarised): from 9 s (bands at 72 k-points) to 51 s (bands at 819 k-points) on 16 vCPUs, summing to 5.6 min.", "BoltzTraP2, band interpolation and Boltzmann transport, 6 runs (10 atoms, 4 bands): from 3 s (29 irreducible k-points) to 88 s (2,456 irreducible k-points) on 4 vCPUs (AMD EPYC), summing to 1.9 min.", "Together these used 97 vCPU-minutes."]}}